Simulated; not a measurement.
{"formula": "Zr2Cu2Sn", "space_group": "P4/mbm", "property": "optical response and colour of a metal", "method": {"name": "r²SCAN", "program": "dft", "known_error": "In our tests on 21 metals, its reflectance near 633 nm missed the measured one by 4 percentage points in the median, but by 19 to 28 in copper, TiN and AuAl₂, and in an earlier test by 38 in VN."}, "notes": ["The spectrum is that of independent particles, without local fields or spin–orbit coupling. The free electrons' damping isn't calculated, but taken as 0.1 eV. The transitions between bands are smeared by 0.1 eV, and their lifetimes, which would smooth peaks and dips, are left out.", "A reflectance is a flat surface's at normal incidence, and the colour is that of its mirror reflection in daylight. They and ε are means over polarisations. The film is free-standing and has that mean ε, and the sunlight is AM1.5G. The sphere is far smaller than the wavelength, and a value for a range is a mean over photon energy.", "r²SCAN puts the filled d bands of Cu too high, so any transitions from them begin too low, in a true metal by some tenths of an eV.", "The lowest plasmon is taken as the first energy at which ε₁ rises through zero with an ε₂ under 2, or under 5 if that zero is sharp. The strongest peak of energy loss can lie far higher. Over 8 eV ε₁ often grazes zero, so the plasmon can be many eV wide, and another zero could have counted. Its energy hasn't been tested against measurement."], "values": {"unscreened_plasma_energy_of_free_electrons_eV": 2.19, "least_unscreened_plasma_energy_over_polarisations_eV": 2.06, "polarisation_of_plasmon_and_onset": "along c", "lowest_plasmon_eV": 15.74, "interband_onset_eV": null, "reflectance_percent": {"450 nm": 50, "550 nm": 49, "633 nm": 51, "650 nm": 52}, "permittivity_at_633_nm": {"ε1": 3.1, "ε2": 20}, "interband_ε2": {"0.5 eV": 64, "0.75 eV": 42, "1 eV": 34, "1.25 eV": 29, "1.5 eV": 25, "2 eV": 20, "3 eV": 13, "5 eV": 10}, "colour_CIELAB": {"L*": 76, "a*": 0, "b*": 0, "C*": 0}, "sunlight_absorbed_by_an_opaque_piece_percent": 45, "daylight_through_a_10_nm_film_percent": 23, "width_of_hyperbolic_range_eV": 0.0, "absorption_of_a_small_sphere_in_water_um2_per_um3": {"400 to 700 nm": 15, "700 to 1350 nm": 5.0}, "mean_interband_ε2_from_800_to_2500_nm": 36}, "structure": {"cell": {"a": 6.726, "c": 3.992}, "sites": [["Zr", "4g", 0.166, 0.666, 0], ["Cu", "4h", 0.3739, 0.8739, 0.5], ["Sn", "2b", 0, 0, 0.5]], "relaxed_in": "r²SCAN", "starting_structure": "a calculated one from the Alexandria database"}, "ground_state": {"method": "r²SCAN", "program": "dft", "energy_above_hull_meV_per_atom": 44, "magnetic_order": "none"}, "notes_on_the_results": {"notes": ["The free electrons' plasma energy is 2.19 eV (2.1 across c and 2.4 along c). The plasmon is given for light polarised along c, where the crystal conducts best. That polarisation's ε₁ first rises through zero at 1.94 eV, but with an ε₂ of 12 that is too damped to count as a plasmon. The lowest zero that is sharp, or has little loss, is the plasmon at 15.74 eV.", "Up to 8 eV, the mean ε₂ of the transitions between bands has a local peak of 8.1 at 7.4 eV. For light polarised along c, the ε₂ of the transitions between bands is already over 1 at 0.3 eV, the lowest energy that is looked at, so no onset is given. A clear window, in which it stays under 1 just above the plasmon, is looked for only where the plasmon lies under 5 eV.", "At 633 nm, depending on the polarisation, it reflects 54% across c and 46% along c, a contrast of 8 points.", "The absorption of a small sphere of it in water has no strong, clear peak between 0.5 and 5 eV, but rises to 50 μm² per μm³ by 5 eV. The sphere's plasmon needs ε₁ near −3.5 and a small ε₂.", "From 0.3 eV, the lowest energy that is looked at, to 1.94 eV, ε₁ is negative for one polarisation and positive for another, and that is the widest of several such stretches. But to count as hyperbolic it has to be larger in size than ε₂ in both, and no such range is 0.05 eV wide. Within that stretch it comes nearest at 0.65 eV, where ε is 13 + 46i across c and −16 + 54i along c."]}, "run_times": {"this_property": ["r²SCAN single point with independent-particle optics (10 atoms, 350 k-points, 175-point k-mesh for the optics, 152 bands, k·p interpolation between the k-points): 1.9 min on 4 vCPUs (Intel Xeon)."]}}